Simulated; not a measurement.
{"formula": "AlRhO2", "space_group": "R-3m", "property": "band gap", "method": {"name": "HSE06, without phonons or spin–orbit coupling", "program": "dft", "known_error": "In our tests HSE06 closed several narrow gaps, of up to 0.3 eV, and an optical one of 0.75 eV. A zero can also be false where the real crystal has a lower symmetry."}, "notes": ["The calculation keeps the crystal's symmetry, so it could miss a gap that needs orbitals or charges to order, or atoms to pair.", "Spin–orbit coupling, which is left out, can open a gap in a partly filled 4d or 5d shell.", "The remaining notes are on the crystal's structure and ground state.", "Without a U, r²SCAN can turn an insulating oxide or halide with moments into a metal.", "r²SCAN can give a metal moments that are too large, or that the real one lacks, and can choose the wrong order."], "caution": "Some of these results are doubtful; see the notes after them.", "structure": {"cell": {"a": 2.776, "c": 18.082}, "sites": [["Al", "3a", 0, 0, 0], ["Rh", "3b", 0, 0, 0.5], ["O", "6c", 0, 0, 0.3874]], "relaxed_in": "r²SCAN", "starting_structure": "a calculated one from the Alexandria database"}, "values": {"band_gap_eV": 0.0}, "ground_state": {"method": "r²SCAN", "program": "dft", "energy_above_hull_meV_per_atom": 95, "band_gap_eV": 0.0, "magnetic_order": "ferromagnetic", "kind_of_order_is_decided_in_this_method": false}, "notes_on_the_results": {"notes": ["HSE06 loses the moments that r²SCAN has, so its result is for a state without any.", "The remaining notes are on the crystal's structure and ground state.", "The magnetic order is undecided, since the lowest states are too close to rank with confidence."]}, "run_times": {"this_property": ["HSE06 single point with band energies, 2 runs (4 atoms, 432 k-points, bands at 7 k-points, spin-polarised): 13 to 26 s each on 16 vCPUs.", "PBEsol+U single point, 2 runs (4 atoms, 64 k-points, spin-polarised): 3 to 4 s each on 4 vCPUs (Intel Xeon).", "PBEsol+U search for the lowest filling of the orbitals (4 atoms, 64 k-points, spin-polarised, light settings): 18 s on 4 vCPUs (Intel Xeon).", "Together these used 12 vCPU-minutes."]}}